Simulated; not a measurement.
{"formula": "CuAg2Zn4", "space_group": "P1", "property": "Bader charges", "method": {"name": "r²SCAN, with Bader's analysis of the density", "program": "our DFT code", "known_error": "In our tests on over 100 crystals, our DFT code's and VASP's mean charges of an element differed by 0.01 e in the median, and by about 0.3 e at most, in perchlorates, where our DFT code's match a calculation with all the electrons."}, "notes": ["Sites are numbered by element in the order of the structure's list, and are given only where an element's atoms differ by 0.05 e or more.", "A Bader charge is not an oxidation state: in a salt it's usually smaller, and in an alloy it also counts how the atoms share the space.", "Our own script averages the atoms' charges, and gives any maximum of the density on a bond between two like atoms of a non-metal or metalloid to those atoms.", "Electrons between the atoms, as in an electride, count as an atom's unless the density has a maximum there."], "values": {"mean_charges_e": {"Cu": -0.2, "Ag": -0.25, "Zn": 0.18}, "charges_of_unlike_sites_e": {"Cu1": -0.23, "Cu2": -0.18, "Ag1": -0.19, "Ag2": -0.3, "Ag3": -0.31, "Ag4": -0.22, "Zn1": 0.18, "Zn2": 0.21, "Zn3": 0.18, "Zn4": 0.2, "Zn5": 0.17, "Zn6": 0.18, "Zn7": 0.13, "Zn8": 0.18}, "mean_basin_volumes_Å3": {"Cu": 13.6, "Ag": 17.4, "Zn": 13.4}}, "structure": {"cell": {"a": 5.446, "b": 6.521, "c": 6.786, "alpha": 113.5, "beta": 102.12, "gamma": 102.09}, "sites": [["Cu", "1a", 0, 0, 0], ["Cu", "1a", 0.3162, 0.5486, 0.8332], ["Ag", "1a", 0.2593, 0.8083, 0.2566], ["Ag", "1a", 0.4542, 0.154, 0.7222], ["Ag", "1a", 0.6804, 0.2984, 0.4366], ["Ag", "1a", 0.7637, 0.8085, 0.2765], ["Zn", "1a", 0.075, 0.733, 0.6107], ["Zn", "1a", 0.1677, 0.2676, 0.4198], ["Zn", "1a", 0.369, 0.3872, 0.1288], ["Zn", "1a", 0.5006, 0.9748, 0.0086], ["Zn", "1a", 0.572, 0.7325, 0.6072], ["Zn", "1a", 0.8335, 0.5775, 0.8725], ["Zn", "1a", 0.8798, 0.3818, 0.1372], ["Zn", "1a", 0.9561, 0.1589, 0.7207]], "relaxed_in": "r²SCAN", "starting_structure": "a calculated one from the Alexandria database"}, "ground_state": {"method": "r²SCAN", "program": "our DFT code", "energy_above_hull_meV_per_atom": 50, "magnetic_order": "none"}, "run_times": {"this_property": ["Our DFT code, r²SCAN single point with Bader charges (14 atoms, 490 k-points): 56 s on 16 vCPUs (AMD EPYC)."]}}